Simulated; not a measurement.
{"material": "amorphous Co₆₈Fe₁₈B₉Sc₅", "nominal_atomic_percent": {"B": 9.0, "Co": 68.0, "Fe": 18.0, "Sc": 5.0}, "how_its_cells_were_made": "The learned potential PET-OMat-S 1.0 cooled 4 melts of about 100 atoms (starting temperature 2600 to 3000 K) at 72 to 83 K/ps, with its pressure corrected to DFT's, to 45% of their starting temperature, and then to 300 K in a few ps. VASP, in r²SCAN at one k-point, with collinear spin from a ferromagnetic start, then relaxed each glass's atoms and volume at 0 K. So fast a quench leaves more disorder than a real glass has, and the composition may really crystallise or unmix.", "cell": "Number 3 of 4. One cell's values scatter about the glass's.", "atoms_in_the_cell": {"B": 9, "Co": 68, "Fe": 18, "Sc": 5}, "structure": {"method": "A learned potential's quench, relaxed in r²SCAN by VASP.", "cubic_cell_side_angstrom": 10.361, "positions_angstrom": {"B": [[3.87, 10.05, 5.99], [0.3, 2.72, 0.3], [7.35, 9.03, 2.67], [5.96, 5.07, 6.31], [0.98, 6.86, 0.3], [3.8, 0.71, 9.42], [9.09, 4.08, 2.22], [6.13, 6.39, 3.03], [10.17, 8.17, 7.0]], "Co": [[6.65, 9.47, 7.8], [1.69, 8.44, 6.27], [10.16, 1.37, 5.23], [3.37, 2.2, 3.25], [4.0, 8.12, 7.18], [2.22, 6.05, 8.63], [3.53, 8.7, 1.91], [1.43, 1.99, 6.69], [8.32, 0.43, 6.51], [9.99, 6.92, 5.08], [10.3, 4.21, 5.94], [6.57, 0.42, 9.93], [5.15, 2.34, 9.51], [5.09, 3.18, 6.98], [9.56, 2.93, 3.84], [3.9, 6.6, 3.12], [10.18, 5.83, 9.46], [1.49, 8.52, 3.65], [0.36, 0.71, 0.77], [10.05, 9.31, 5.12], [8.84, 4.43, 8.08], [6.27, 7.07, 7.52], [9.02, 2.02, 1.72], [5.46, 4.51, 0.23], [2.27, 0.25, 2.37], [4.23, 5.65, 7.12], [0.41, 10.25, 7.08], [0.44, 4.88, 3.39], [6.01, 0.98, 5.89], [6.93, 8.19, 9.75], [5.9, 9.19, 1.2], [1.07, 4.62, 0.86], [6.71, 0.86, 2.0], [4.04, 4.24, 4.91], [2.65, 10.17, 7.77], [4.32, 0.51, 1.0], [7.34, 3.09, 2.96], [1.01, 2.53, 2.39], [5.56, 8.32, 3.29], [0.85, 3.69, 8.78], [4.9, 4.53, 2.54], [7.53, 7.49, 4.26], [5.19, 2.47, 1.72], [2.84, 7.61, 10.34], [3.31, 5.46, 0.74], [2.62, 4.44, 2.85], [0.3, 6.1, 7.2], [9.0, 2.0, 9.67], [0.78, 8.76, 1.28], [3.1, 2.21, 8.21], [1.64, 6.67, 2.24], [7.53, 5.93, 9.92], [4.79, 6.55, 9.25], [7.22, 5.04, 1.77], [5.27, 6.84, 1.11], [9.04, 4.12, 0.21], [7.53, 7.37, 1.68], [0.08, 0.26, 3.09], [0.94, 8.14, 8.8], [4.87, 0.59, 7.74], [1.68, 3.16, 4.65], [7.09, 2.79, 0.41], [5.55, 2.45, 4.2], [7.94, 5.81, 6.22], [8.72, 7.14, 8.17], [0.98, 1.27, 8.99], [3.58, 8.57, 4.64], [2.04, 0.23, 4.92]], "Fe": [[6.45, 4.55, 8.33], [8.56, 9.91, 1.23], [9.61, 2.2, 7.48], [9.45, 8.26, 2.98], [8.16, 8.39, 6.28], [9.3, 7.84, 0.11], [3.61, 1.84, 5.73], [6.34, 4.84, 4.31], [5.18, 6.72, 5.2], [4.67, 0.2, 3.69], [5.83, 9.06, 5.62], [4.62, 9.03, 9.51], [2.25, 9.94, 10.2], [3.79, 4.3, 8.97], [9.63, 6.06, 1.59], [8.58, 5.35, 3.91], [7.11, 1.85, 8.16], [2.39, 4.12, 6.88]], "Sc": [[9.09, 9.89, 8.87], [2.22, 6.16, 5.11], [7.9, 0.45, 4.1], [2.77, 2.59, 0.51], [7.7, 3.19, 5.82]]}}, "density": {"method": "The volume that VASP's r²SCAN gave after the learned potential's quench.", "known_error": "Against 31 measured amorphous metals it was 3% high on average, and its root-mean-square error in a change was 9%.", "g_per_cm3": 7.97}}